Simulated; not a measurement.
{"property": "capture of carriers at a defect's level", "host": "wurtzite GaN", "formula": "GaN", "space_group": "P6_3mc", "defect": "Cd on a site of Ga next to Fe on a site of Ga", "symbol": "Cd_Ga–Fe_Ga", "level": "(0/-1)", "series": ["Capture at the levels of Cd_Ga–Fe_Ga in wurtzite GaN", "Capture at the (0/-1) level of Cd_Ga in wurtzite GaN, alone and with a neighbouring defect", "Capture at the (0/-1) level of Fe_Ga in wurtzite GaN, alone and with a neighbouring defect"], "method": "Every value is calculated by DFT, and not measured, in our plane-wave PAW DFT code. Each is under its method's name: the screened hybrid HSE06; DD-r²SCAN, which is r²SCAN with a share of 1/ε∞ = 0.184 of unscreened exact exchange; the middle-range hybrid HISS; or plain r²SCAN, whose gap is too narrow. The cell has 156 sites, on r²SCAN's lattice, with one mean-value k-point and smooth cutoffs centred on 480 eV (HSE06 and HISS) and 510 eV (DD-r²SCAN and r²SCAN). Each charge's start came from a search of many sites, shapes and spins in r²SCAN and HSE06, on an earlier build. HSE06 relaxed those starts. To find two states that a downhill path joins, one charge's structure is then given the other charge and relaxed. Each method relaxed both states at those spins, and followed each along the line through the minima, with closed shells kept unpolarised. Lower electronic states were searched for at both minima's structures, and not at the other points. The points take a looser SCF tolerance than the default, which moved a test's energy by under 0.2 meV. Where the carrier leaves its orbital on the defect, the difference of the two curves is extended as a straight line. Levels have Kumagai and Oba's correction (Phys. Rev. B 89, 195205), and count from that method's own band edges. The ions beyond the cell are added, as a second vibration that a point charge displaces, to the relaxation energies, Huang–Rhys factors, light, barriers and cross-sections. Cross-sections follow Alkauskas, Yan and Van de Walle (Phys. Rev. B 90, 075202), on each method's anharmonic curves. All take HSE06's electron–phonon coupling with the bands within 26 meV of the edge, uncorrected for the cell's charge, and a point charge's Sommerfeld factor at HSE06's harmonic mean mass. That analysis is by our own code. There is no spin–orbit coupling, dispersion term, vibrational entropy or narrowing of the gap by vibrations.", "lab_check": {"result": "This kind missed most of the marks that were set before it was compared with measurements. Only its levels passed. The figures are HSE06's, mostly for Si, Ge and GaN, and no gate oxide or silicon nitride was checked.", "levels": "Passed in HSE06 and DD-r²SCAN, and missed in the other two. 55 of 57 were found, and missed by 0.13 eV on average (10% of the gap), and by up to 0.67. DD-r²SCAN's missed by 0.13, HISS's by 0.18 and r²SCAN's by 0.28. Differences within a host missed by 0.14 eV, which is 90% of their mean size, though those over 0.2 eV had the right sign in 93% of pairs. The only three in oxides (Ga₂O₃ and ZnO) were all about 0.4 eV too shallow (34 to 71% of their depth). HSE06's gaps of GaN and AlN are 8% too narrow, and the other hybrids' 5 to 16% too wide. Oxides' gaps may be further off.", "relaxation_energies": "Missed. 20 were too large by 0.17 eV on average (53% of the measured mean), as an offset and not a factor, and the other hybrids' were larger still. In GaN about 0.07 eV of that comes from how the measured ones are defined. Changes within a host were good to 28%, and those over 0.1 eV had the right sign in 96% of pairs. Ten phonon energies were 37% too low, largely as they leave out the ions beyond the cell.", "light": "Missed. All 16 energies were too low, by 0.45 eV on average (17%; DD-r²SCAN's missed by 12% and HISS's by 11%) and by up to 1.3 in ZnO, though changes over 0.2 eV within a host all had the right sign. Ten widths in GaN were within 11% on average, but their order was unreliable.", "cross_sections": "Missed badly. 30 of 44 got a value. The 16 that release under three times their relaxation energy were off by a median factor of 10, and by up to 10⁵. The other 14 were off by a median factor of about 6,000, and by up to 10¹⁰ or more, nearly all too low, as were all 7 at attractive centres.", "barriers": "Missed. The cross-sections' own had a value for only 11, which missed by 0.02 eV on average, or as much as their size. Of the 16 classical barriers on the curves, 8 were under 0.1 eV, and the rest were 0.12 to 2.3 eV. So a high barrier or a small cross-section here doesn't show that the real capture is slow."}, "known_error": "A random sample, of 69 levels of 25 defects, was repeated in HSE06 in a cell about twice as large, at one k-point. In gaps over 2 eV the levels moved by 0.3% of the gap on average, the relaxation energies by 1.5% of their mean and the barriers by 5% of theirs. In narrower gaps those were 1.3%, 7% and 27%, the last mostly in a few cases. Cross-sections typically moved under twofold, but at worst by over 10⁵ (in Ge). By the later, fuller set of those repeats, about one in nine distances between the minima, and one in seven Huang–Rhys factors, moved by 10% or more. Searching 26 crossings in all coordinates changed their barriers by about 20% of their mean, and lowered 5 by over 0.1 eV. In a small cell, VASP's HSE06 repeated 172 sums of the two relaxation energies to 0.3% of their mean in the wider gaps, and to 0.5% in the narrower. In one more it ended in another electronic state, and was 55% higher. A barrier that rests on an extended curve is rough. Searching 61 defects again, with three times the random moves, found a lower state at 7 of their 183 stable charges (4%).", "definitions": "Q is the mass-weighted distance along the straight line from the higher charge's minimum (x = 0) to the lower's (x = 1). A charge's relaxation energy is its energy at the other's structure above its own minimum. Its phonon energy is from the cell's curvature along Q about that minimum, and its Huang–Rhys factor counts the phonons in its relaxation. A barrier on the curves is the least classical energy at which the two states meet, with the carrier at its band's edge. Tunnelling or a crossing off the line can make a real activation energy far lower, and a repulsive centre's field adds to it. Marcus's is (released − λ)²/4λ, for the mean relaxation energy λ, where the two are within twofold. A capture is inverted if it releases more than the final charge's relaxation energy. Light's energies are vertical ones, between the level and that band's edge. They're given where they lie in the gap and both charges keep the carrier on the defect, and don't show that it glows. A width is at half height, for a Gaussian. It takes one vibration along the line for all those in the cell, and so is narrower than they would give wherever soft and stiff ones both take part. A cross-section is for direct capture by many phonons alone, into one final structure, and is the coefficient over √(3kT/m), with the density-of-states mass. It leaves out capture through excited or hydrogen-like states, other vibrations, Auger capture and light, so a real one can be far larger. The carrier is taken to be in its band, though many oxides trap holes by themselves. A host's atom between the sites, with an empty site beside it, has sometimes just swung aside by about 1 Å, with its bonds whole. A small v is a vacancy.", "band_gap_eV": {"HSE06": 3.21, "DD-r²SCAN": 3.69, "HISS": 4.06, "r²SCAN": 2.36}, "level_above_valence_band_eV": {"HSE06": 0.73, "DD-r²SCAN": 0.91, "HISS": 0.86, "r²SCAN": 0.69}, "distance_between_the_minima_u½Å": {"HSE06": 1.0, "DD-r²SCAN": 1.04, "HISS": 1.48, "r²SCAN": 1.02}, "longest_move_of_an_atom_Å": {"HSE06": 0.06, "DD-r²SCAN": 0.05, "HISS": 0.09, "r²SCAN": 0.08}, "part_of_each_relaxation_energy_from_ions_beyond_the_cell_eV": 0.14, "states": [{"charge": 0, "net_spin_μB": 4, "structure_in_HSE06": "One Cd lies on a 4-fold site of Ga, with 4 N at 2.16 to 2.26 Å. One Fe lies on a 4-fold site of Ga, with 4 N at 1.85 to 1.94 Å. Those two atoms are 3.18 Å apart.", "relaxation_energy_eV": {"HSE06": 0.35, "DD-r²SCAN": 0.35, "HISS": 0.44, "r²SCAN": 0.35}, "phonon_energy_meV": {"HSE06": 43, "DD-r²SCAN": 40, "HISS": 33, "r²SCAN": 43}, "Huang_Rhys_factor": {"HSE06": 6.4, "DD-r²SCAN": 6.6, "HISS": 10.0, "r²SCAN": 6.4}}, {"charge": -1, "net_spin_μB": 5, "structure_in_HSE06": "One Cd lies on a 4-fold site of Ga, with 4 N at 2.17 to 2.19 Å. One Fe lies on a 4-fold site of Ga, with 4 N at 1.90 to 1.99 Å. Those two atoms are 3.19 Å apart.", "relaxation_energy_eV": {"HSE06": 0.43, "DD-r²SCAN": 0.4, "HISS": 0.51, "r²SCAN": 0.44}, "phonon_energy_meV": {"HSE06": 49, "DD-r²SCAN": 45, "HISS": 38, "r²SCAN": 49}, "Huang_Rhys_factor": {"HSE06": 7.4, "DD-r²SCAN": 7.3, "HISS": 11.0, "r²SCAN": 7.7}}], "electron_capture": {"reaction": "Cd_Ga–Fe_Ga(0) + e⁻ → Cd_Ga–Fe_Ga(-1)", "centre": "neutral", "energy_released_eV": {"HSE06": 2.48, "DD-r²SCAN": 2.78, "HISS": 3.19, "r²SCAN": 1.68}, "barrier_on_the_curves_eV": {"DD-r²SCAN": "over 2.5", "HISS": "over 2.5"}, "Marcus's_barrier_eV": {"HSE06": "over 2.5", "DD-r²SCAN": "over 2.5", "HISS": "over 2.5", "r²SCAN": 1.05}, "emitted_light_eV": {"HSE06": 2.06, "DD-r²SCAN": 2.38, "HISS": 2.68, "r²SCAN": 1.24}, "its_width_at_0_K_eV": {"HSE06": 0.4, "DD-r²SCAN": 0.38, "HISS": 0.39, "r²SCAN": 0.41}, "absorbed_light_that_frees_the_carrier_eV": {"HSE06": 2.83, "DD-r²SCAN": 3.13, "HISS": 3.63, "r²SCAN": 2.02}, "doubts_on_the_cross_section": "In HSE06 the capture releases over three times its relaxation energy, where one vibration gives far too little, and other routes usually take over.", "direct_multiphonon_cross_section_at_300_K_cm²": {"HSE06": "under 1e-24", "DD-r²SCAN": "under 1e-24", "HISS": "under 1e-24", "r²SCAN": 9.2e-22}, "in_HSE06": {"coupling_eV_per_u½Å": 0.0083, "coupling_taken_at": "Cd_Ga–Fe_Ga(-1)", "Sommerfeld_factor_at_300_K": 1.0}}, "hole_capture": {"reaction": "Cd_Ga–Fe_Ga(-1) + h⁺ → Cd_Ga–Fe_Ga(0)", "centre": "attractive", "energy_released_eV": {"HSE06": 0.73, "DD-r²SCAN": 0.91, "HISS": 0.86, "r²SCAN": 0.69}, "barrier_rests_on_an_extended_curve_in": "HSE06, DD-r²SCAN, HISS and r²SCAN", "Marcus's_barrier_eV": {"HSE06": 0.07, "DD-r²SCAN": 0.19, "HISS": 0.08, "r²SCAN": 0.06}, "emitted_light_eV": {"HSE06": 0.38, "DD-r²SCAN": 0.56, "HISS": 0.43, "r²SCAN": 0.34}, "its_width_at_0_K_eV": {"DD-r²SCAN": 0.33}, "absorbed_light_that_frees_the_carrier_eV": {"HSE06": 1.16, "DD-r²SCAN": 1.31, "HISS": 1.37, "r²SCAN": 1.13}, "doubts_on_the_cross_section": "A value over 3.2e-14 cm² passes what s-wave scattering allows at 300 K, so it only shows that the capture is very fast.", "direct_multiphonon_cross_section_at_300_K_cm²": {"HSE06": 5e-14, "DD-r²SCAN": 6e-15, "HISS": 7.3e-14, "r²SCAN": 7.3e-14}, "its_range_among_the_hybrids_in_decades": 1.1, "in_HSE06": {"coupling_eV_per_u½Å": 0.089, "coupling_taken_at": "Cd_Ga–Fe_Ga(0)", "Sommerfeld_factor_at_300_K": 12.0, "coefficient_at_300_K_cm³_per_s": 5e-07, "cross_section_cm²": {"150 K": 7.9e-14, "450 K": 4.6e-14}, "its_activation_energy_near_300_K_eV": -0.01}}, "agreement_between_methods": {"the_level_lies": {"in the gap's lower half": "HSE06, DD-r²SCAN, HISS and r²SCAN"}, "the_lower_barrier_on_the_curves_is": {"the hole's": "HSE06, DD-r²SCAN, HISS and r²SCAN"}, "the_electron's_capture_is": {"inverted": "HSE06, DD-r²SCAN, HISS and r²SCAN"}, "the_hole's_capture_is": {"inverted": "HSE06, DD-r²SCAN, HISS and r²SCAN"}, "range_of_λ_among_the_hybrids_as_percent_of_its_mean": 24}, "atoms_in_HSE06": {"orbital_that_takes_the_carrier": "By Löwdin's projections at x = 0.5 and one k-point, which can make like atoms differ, it has 37% on N1 (mostly p), 11% on Fe1 (mostly d), 8% on N2 (mostly p), 7% on N3 (mostly p) and 6% on N7 (mostly p), and 4% on the half of the atoms that is furthest from the defect.", "bonds_and_near_distances_that_change_most_Å_from_0_to_-1": ["N1–Cd1 2.256 → 2.185", "N1–Fe1 1.848 → 1.903", "N1–Ga2 1.951 → 1.897", "N1–Ga3 1.950 → 1.897", "N4–Fe1 1.940 → 1.992", "Ga1–N2 1.980 → 1.940"], "columns": "atom | place at x = 0, in Å from the defect's middle | move to x = 1, in Å | moments at x = 0 and 1, in μB | Bader charges likewise", "nearest_atoms": ["Cd1 | 0.80 -0.46 1.29 | -0.02 0.01 0.00 | -0.02 0.02 | 1.02 1.01", "Fe1 | -0.80 0.46 -1.29 | -0.02 0.01 -0.01 | 3.69 4.03 | 1.60 1.60", "N1 | -1.04 0.60 0.53 | 0.03 -0.02 0.05 | -0.13 0.20 | -1.40 -1.61", "N2 | -2.39 -0.46 -1.91 | -0.04 -0.01 -0.04 | 0.10 0.15 | -1.61 -1.68", "N3 | -0.79 2.30 -1.91 | -0.01 0.04 -0.04 | 0.11 0.15 | -1.62 -1.68", "N4 | 0.79 -0.45 -1.94 | 0.03 -0.02 0.01 | 0.12 0.14 | -1.63 -1.68", "Ga1 | -2.39 -0.46 -3.89 | -0.01 0.00 0.00 | 0.01 0.02 | 1.69 1.69", "Ga2 | -0.83 2.38 1.30 | 0.00 -0.05 -0.01 | 0.01 0.03 | 1.69 1.69", "Ga3 | -2.48 -0.47 1.31 | 0.04 0.02 -0.01 | 0.01 0.03 | 1.69 1.69"]}, "curves_in_HSE06": {"columns": "x | Q in u½Å | the cell's energy in eV above its own minimum, of Cd_Ga–Fe_Ga(0) | of Cd_Ga–Fe_Ga(-1). Brackets mark a point that the curve leaves out, as one charge's electrons are changing their state there or before it, and a dash one that wasn't obtained.", "points": ["-3.34 | -3.33 | 2.605 | 5.195", "-2.47 | -2.46 | 1.406 | 3.360", "-1.64 | -1.63 | 0.607 | 1.955", "-0.81 | -0.81 | 0.145 | 0.925", "0.00 | 0.00 | 0.000 | 0.284", "0.25 | 0.25 | 0.013 | 0.160", "0.50 | 0.50 | 0.053 | 0.071", "0.75 | 0.75 | 0.119 | 0.018", "1.00 | 1.00 | 0.207 | 0.000", "1.70 | 1.69 | (0.552) | 0.141", "2.44 | 2.43 | (1.073) | 0.602", "3.19 | 3.18 | – | 1.403", "3.98 | 3.97 | – | 2.604"]}, "host_crystal": {"primitive_cell_Å": ["3.1839 0.0000 0.0000", "-1.5920 2.7574 0.0000", "0.0000 0.0000 5.1846"], "supercell_matrix": [[3, -1, 1], [-2, -3, 2], [1, -2, -2]], "nearest_image_Å": 12.6, "means_over_directions_in_r²SCAN": {"optical_permittivity": 5.43, "static_permittivity": 9.95, "mean_longitudinal_optical_phonon_meV": 91}, "masses_of_one_band_and_valley_in_HSE06": {"electron": {"density_of_states": 0.2, "harmonic_mean": 0.2}, "hole": {"density_of_states": 1.4, "harmonic_mean": 0.51}}}, "run_times": ["HSE06 relaxation and search for lower electronic states in our DFT code, 3 runs (156 atoms): 34 to 44 s each on one H100.", "HSE06 in our DFT code: both charges' relaxations, the points of both curves, and the searches for lower electronic states (156 atoms): 245 s on one H100.", "HSE06 relaxation of the perfect supercell, and band edges in the primitive cell, in our DFT code (156 atoms): 19 s on one H200.", "HSE06 electron–phonon couplings with the band edges in our DFT code (156 atoms): 163 s on one H100.", "DD-r²SCAN in our DFT code: both charges' relaxations, the points of both curves, and the searches for lower electronic states (156 atoms): 269 s on one H100.", "DD-r²SCAN relaxation of the perfect supercell, and band edges in the primitive cell, in our DFT code (156 atoms): 17 s on one H200.", "HISS in our DFT code: both charges' relaxations, the points of both curves, and the searches for lower electronic states (156 atoms): 403 s on one H100.", "HISS relaxation of the perfect supercell, and band edges in the primitive cell, in our DFT code (156 atoms): 28 s on one H200.", "r²SCAN in our DFT code: both charges' relaxations, the points of both curves, and the searches for lower electronic states (156 atoms): 1,310 s on 32 vCPUs (AMD EPYC 9755).", "r²SCAN relaxation of the perfect supercell, and band edges in the primitive cell, in our DFT code (156 atoms): 12 s on one H200."]}